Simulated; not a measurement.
{"formula": "CaCuHg2F8", "space_group": "P-1", "property": "relaxed structure and formation energy", "method": {"name": "r²SCAN+U (U = 3 eV on Cu)", "program": "our DFT code", "known_error": "On oxides, oxysalts and halides of mono- and divalent Cu in our tests, each left out of the fit of its elements' energies, it missed measured formation enthalpies by 0.02 eV per atom on average. Its competing phases and elements may have used any of our builds. Put on one zero, their energies agreed within 0.13 meV per atom in nine of ten, but about one magnetic run in fifty ended in another state."}, "notes": ["A learned potential took the relaxation's first steps, and DFT finished it. No distortion of lower symmetry was looked for, except any that an order of spins or orbitals brings, so the crystal may be unstable against one.", "The values with spin–orbit coupling rest on a further run, with no atom moved and the spins started along c. All the others leave it out. In our tests on six compounds, our DFT code and VASP differed by 0.01 eV per atom on average in the coupling's effect on the formation energy.", "The hull is built from a list of measured and predicted phases of these elements, in the same method. Most of those were relaxed by a learned potential and then loosely by DFT, which in a few left the potential's cell as it was.", "The energies of the metals with a U, and of O₂, F₂ and Cl₂, each have a shift that is fitted to measured formation enthalpies.", "A label such as F1 counts that element's sites, in the structure's order.", "The formation energy is relative to fcc Ca, Cu's fitted energy, solid Hg and F₂'s fitted energy.", "Our list of phases has no other structure of this formula, so none was compared.", "In our tests on five chlorides and bromides, the gap in r²SCAN with a U was up to 1.5 eV too narrow. We have tested no fluoride, whose gap may be several eV too narrow.", "r²SCAN+U can choose the wrong magnetic order, or give one to a crystal that really has none."], "caution": "Some of these results are doubtful; see the notes after them.", "values": {"formation_energy_eV_per_atom": -2.32, "energy_above_hull_meV_per_atom": 38, "band_gap_eV": 2.71, "gap_is_direct": false, "least_direct_gap_eV": 2.83, "density_g_per_cm3": 6.7, "volume_Å3_per_atom": 13.56, "magnetic_order": "ferromagnetic", "kind_of_order_is_decided_in_this_method": false, "net_moment_μB_per_formula_unit": 1.0, "formation_energy_with_spin_orbit_eV_per_atom": -2.309, "band_gap_with_spin_orbit_eV": 2.63, "dimensions_of_bonding": 3, "is_polar": false, "nearest_neighbours_Å": {"Cu–F": 1.89, "Hg–F": 2.26, "Ca–F": 2.27}, "neighbours": {"Ca": "8 F at 2.27 to 2.44 Å [CaF₈ cube]", "Cu": "6 F (2 at 1.89, 2 at 1.95 and 2 at 2.72 Å) [CuF₄ square, angles 85 to 95°; 2 more F at 2.85 Å]", "Hg": "8 F at 2.26 to 2.62 Å [distorted HgF₈ cube]", "F1": "2 Hg at 2.26 and 2.27 Å and 1 Ca at 2.34 Å", "F2": "1 Cu at 1.89 Å, 1 Ca at 2.41 Å and 2 Hg at 2.48 and 2.62 Å", "F3": "2 Cu at 1.95 and 2.72 Å and 2 Hg at 2.36 and 2.50 Å", "F4": "2 Ca at 2.27 and 2.44 Å and 2 Hg at 2.32 and 2.52 Å"}, "shortest_distances_of_other_pairs_Å": {"Cu–Hg": 3.54, "Ca–Hg": 3.75, "Hg–Hg": 3.82, "Ca–Cu": 3.87, "Ca–Ca": 3.88, "Cu–Cu": 3.88}, "lowest_mixture_of_other_formulas": [{"formula": "HgF2", "space_group": "Fm-3m", "share_of_atoms": 0.5, "formation_energy_eV_per_atom": -1.628, "structure_is_from": "the Materials Project"}, {"formula": "CaCuF4", "space_group": "I4/mcm", "share_of_atoms": 0.5, "formation_energy_eV_per_atom": -3.088, "structure_is_from": "the Materials Project"}], "energy_above_that_mixture_meV_per_atom": 38}, "structure": {"cell": {"a": 3.88, "b": 5.453, "c": 7.747, "alpha": 84.33, "beta": 89.11, "gamma": 85.9}, "sites": [["Ca", "1a", 0, 0, 0], ["Cu", "1b", 0, 0, 0.5], ["Hg", "2i", 0.491, 0.4718, 0.2563], ["F", "2i", 0.032, 0.3132, 0.7725], ["F", "2i", 0.0441, 0.1657, 0.2754], ["F", "2i", 0.4041, 0.7718, 0.479], ["F", "2i", 0.4979, 0.7593, 0.9804]], "relaxed_in": "r²SCAN+U (U = 3 eV on Cu)", "before_relaxation": {"source": "a calculated one from the Alexandria database", "space_group": "P-1", "cell": {"a": 3.978, "b": 5.564, "c": 7.889, "alpha": 83.79, "beta": 89.09, "gamma": 85.79}, "sites": [["Ca", "1a", 0, 0, 0], ["Cu", "1b", 0, 0, 0.5], ["Hg", "2i", 0.4887, 0.4696, 0.2541], ["F", "2i", 0.0319, 0.3243, 0.7813], ["F", "2i", 0.0499, 0.1547, 0.2751], ["F", "2i", 0.3868, 0.7658, 0.4817], ["F", "2i", 0.4922, 0.7635, 0.9778]]}}, "notes_on_the_results": {"notes": ["Another state ties with parallel spins, which are shown by convention.", "The lowest orders that were compared lie within 1 meV per magnetic atom of each other, so in this method the crystal would order only below about 10 K, if at all, unless other pairs of spins couple more strongly.", "Through its 8 F, Ca shares edges with 2 Ca and 8 Hg, and corners with 2 Cu. Through its 6 F, Cu shares edges with 2 Cu and 4 Hg, and corners with 2 Ca and 4 Hg. Through its 8 F, Hg shares edges with 4 Ca, 2 Cu and 4 Hg, and corners with 2 Cu.", "The magnetic order is undecided, since the lowest states are too close to rank with confidence.", "The gap depends on the order: in r²SCAN+U and on the same k-points, another state, with opposed spins and no net moment, has a gap that is 0.09 eV wider.", "Occupations of the d shells' natural orbitals, out of 1 for each spin, with U = 3 eV on Cu: Cu, majority 1.00 × 2, 0.99 × 3 and minority 1.00 × 2, 0.99, 0.98, 0.23.", "The electrons with a U may settle in several states, and this is the lowest that a search found in this cell.", "The band gap runs from the top of the valence bands at a point near k = (0.28, 0.05, −0.44) in the majority spin to the bottom of the conduction bands at Γ in the other. The least direct gap within one spin lies at Γ. Here k is in the reciprocal axes of the conventional cell."]}, "run_times": {"relaxation_and_ground_state": ["The learned potential PET-MAD, first guess at the structure, which DFT may not use (12 atoms): 13 s on 4 vCPUs (Intel Xeon).", "Our DFT code, r²SCAN+U single point, 10 runs (12 atoms): from 17 s (60 k-points, light settings) to 33 s (72 k-points, spin-polarised, light settings) on 4 vCPUs (Intel Xeon), summing to 4.2 min.", "Our DFT code, r²SCAN+U single point, 10 runs (spin-polarised): from 13 s (24 atoms, 36 k-points, light settings) to 39 s (24 atoms, 120 k-points) on 16 vCPUs (Intel Xeon), summing to 3.5 min.", "Our DFT code, r²SCAN+U search for the lowest filling of the orbitals, 2 runs (12 atoms, 18 k-points, spin-polarised, light settings): 21 to 25 s each on 4 vCPUs (Intel Xeon).", "Our DFT code, r²SCAN+U relaxation (12 atoms, 72 k-points, spin-polarised, 6 steps): 40 s on 16 vCPUs (Intel Xeon).", "Our DFT code, r²SCAN+U single point with band energies, 3 runs (12 atoms, 240 k-points, spin-polarised): from 17 s (bands at 15 k-points) to 41 s (bands at 201 k-points) on 16 vCPUs, summing to 87 s.", "Our DFT code, r²SCAN+U single point with band energies (12 atoms, 36 k-points, bands at 16 k-points, spin-polarised): 20 s on 4 vCPUs (Intel Xeon).", "Our DFT code, r²SCAN+U+SOC single point with band energies (12 atoms, 36 k-points, bands at 16 k-points): 27 s on 16 vCPUs (Intel Xeon).", "Together these used 2.0 vCPU-hours."]}}